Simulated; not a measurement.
{"formula": "La2YRh4Sn3", "space_group": "P-4m2", "property": "plasma frequency and Fermi velocity", "method": {"name": "r²SCAN", "program": "The DFT code and BoltzTraP2 26.3.1", "known_error": "In our tests on 28 metals, its plasma frequencies missed the measured ones by 13% in the median and were mostly too high, most of all in the magnets Fe and FeSn, at 1.7 and 2.6 times the measured."}, "notes": ["BoltzTraP2 interpolated the bands from 243 irreducible k-points. The sums over the Fermi surface are at 300 K, without spin–orbit coupling. The plasma frequency is Drude's, unscreened. All electrons are taken to have one mean free path λ, which isn't calculated. Correlations that make electrons heavier are left out."], "values": {"plasma_frequency_eV": 3.07, "rms_fermi_velocity_1e5_m_per_s": 3.75, "resistivity_times_mean_free_path_1e-16_ohm_m2": 20.4, "lowest_plasma_frequency_eV": 2.23, "highest_plasma_frequency_eV": 3.42, "resistivity_times_mean_free_path_along_best_axis_1e-16_ohm_m2": 16.5, "resistivity_times_mean_free_path_along_worst_axis_1e-16_ohm_m2": 38.7}, "structure": {"cell": {"a": 4.444, "c": 11.369}, "sites": [["La", "2g", 0, 0.5, 0.2656], ["Y", "1a", 0, 0, 0], ["Rh", "1c", 0.5, 0.5, 0.5], ["Rh", "1d", 0, 0, 0.5], ["Rh", "2g", 0, 0.5, 0.8531], ["Sn", "1b", 0.5, 0.5, 0], ["Sn", "2g", 0, 0.5, 0.6235]], "relaxed_in": "r²SCAN", "starting_structure": "a calculated one from the Alexandria database"}, "ground_state": {"method": "r²SCAN", "program": "dft", "energy_above_hull_meV_per_atom": 52, "magnetic_order": "none"}, "notes_on_the_results": {"notes": ["The plasma frequency is 3.42 eV in the ab plane and 2.23 along c, with a root mean square of 3.07. On their own k-mesh, these sums have 0.58 states per eV and atom at the Fermi level.", "The resistivity times λ is 16.5 × 10⁻¹⁶ Ω m² in the ab plane and 38.7 along c, with a harmonic mean of 20.4."]}, "run_times": {"this_property": ["r²SCAN single point with band energies (10 atoms, 196 k-points, bands at 45 k-points): 29 s on 4 vCPUs (Intel Xeon).", "r²SCAN single point with band energies, 4 runs (10 atoms, 196 k-points): from 24 s (bands at 243 k-points) to 31 s (bands at 320 k-points) on 16 vCPUs, summing to 1.9 min.", "BoltzTraP2, band interpolation and Boltzmann transport, 3 runs (10 atoms, 8 bands): from 3 s (45 irreducible k-points) to 3 s (243 irreducible k-points) on 4 vCPUs (Intel Xeon), summing to 9 s.", "Together these used 32 vCPU-minutes."]}}